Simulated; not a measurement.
{"formula": "Ca2Ir5InB2", "space_group": "P4/mbm", "property": "optical response and colour of a metal", "method": {"name": "r²SCAN", "program": "dft", "known_error": "In our tests on 21 metals, its reflectance near 633 nm missed the measured one by 4 percentage points in the median, but by 19 to 28 in copper, TiN and AuAl₂, and in an earlier test by 38 in VN."}, "notes": ["The spectrum is that of independent particles, without local fields or spin–orbit coupling. The free electrons' damping isn't calculated, but taken as 0.1 eV. The transitions between bands are smeared by 0.1 eV, and their lifetimes, which would smooth peaks and dips, are left out.", "A reflectance is a flat surface's at normal incidence, and the colour is that of its mirror reflection in daylight. They and ε are means over polarisations. The film is free-standing and has that mean ε, and the sunlight is AM1.5G. The sphere is far smaller than the wavelength, and a value for a range is a mean over photon energy.", "The lowest plasmon is taken as the first energy at which ε₁ rises through zero with an ε₂ under 2, or under 5 if that zero is sharp. The strongest peak of energy loss can lie far higher. Over 8 eV ε₁ often grazes zero, so the plasmon can be many eV wide, and another zero could have counted. Its energy hasn't been tested against measurement."], "values": {"unscreened_plasma_energy_of_free_electrons_eV": 4.38, "least_unscreened_plasma_energy_over_polarisations_eV": 4.11, "polarisation_of_plasmon_and_onset": "along c", "lowest_plasmon_eV": 13.48, "interband_onset_eV": null, "reflectance_percent": {"450 nm": 44, "550 nm": 50, "633 nm": 47, "650 nm": 47}, "permittivity_at_633_nm": {"ε1": 4.9, "ε2": 17}, "interband_ε2": {"0.5 eV": 40, "0.75 eV": 19, "1 eV": 21, "1.25 eV": 17, "1.5 eV": 13, "2 eV": 17, "3 eV": 12, "5 eV": 8.3}, "colour_CIELAB": {"L*": 75, "a*": -3, "b*": 4, "C*": 5}, "sunlight_absorbed_by_an_opaque_piece_percent": 48, "daylight_through_a_10_nm_film_percent": 28, "width_of_hyperbolic_range_eV": 0.0, "absorption_of_a_small_sphere_in_water_um2_per_um3": {"400 to 700 nm": 15, "700 to 1350 nm": 7.7}, "mean_interband_ε2_from_800_to_2500_nm": 20}, "structure": {"cell": {"a": 9.9, "c": 3.012}, "sites": [["Ca", "4g", 0.1783, 0.6783, 0], ["Ir", "2c", 0, 0.5, 0.5], ["Ir", "8j", 0.0685, 0.2283, 0.5], ["In", "2a", 0, 0, 0], ["B", "4g", 0.3797, 0.8797, 0]], "relaxed_in": "r²SCAN", "starting_structure": "a calculated one from the Alexandria database"}, "ground_state": {"method": "r²SCAN", "program": "dft", "energy_above_hull_meV_per_atom": 70, "magnetic_order": "none"}, "notes_on_the_results": {"notes": ["The free electrons' plasma energy is 4.38 eV (4.1 across c and 4.9 along c). The plasmon is given for light polarised along c, where the crystal conducts best. That polarisation's ε₁ first rises through zero at 1.39 eV, but with an ε₂ of 8.7 that is too damped to count as a plasmon. The lowest zero that is sharp, or has little loss, is the plasmon at 13.48 eV.", "Up to 8 eV, the mean ε₂ of the transitions between bands has a local peak of 17 at 2.0 eV. For light polarised along c, the ε₂ of the transitions between bands is already over 1 at 0.3 eV, the lowest energy that is looked at, so no onset is given. A clear window, in which it stays under 1 just above the plasmon, is looked for only where the plasmon lies under 5 eV.", "At 633 nm, by axis, ε is 3.1 + 20i across c and 8.5 + 12i along c. Depending on the polarisation, it reflects 51% across c and 39% along c, a contrast of 12 points.", "Between 0.5 and 5 eV, a small sphere of it in water absorbs with its most prominent peak at 1.38 eV, where its cross-section for each volume is 10 μm² per μm³ and ε is −0.22 + 8.7i for the polarisation that absorbs most. By 5 eV that cross-section has risen further, to 42. The sphere's plasmon needs ε₁ near −3.5 and a small ε₂.", "From 5.76 eV to 6.30 eV, ε₁ is negative for one polarisation and positive for another, and that is the widest of several such stretches. But to count as hyperbolic it has to be larger in size than ε₂ in both, and no such range is 0.05 eV wide. Within that stretch it comes nearest at 5.96 eV, where ε is 1.5 + 8.9i across c and −0.94 + 9.0i along c."]}, "run_times": {"this_property": ["r²SCAN single point with independent-particle optics (20 atoms, 180 k-points, 90-point k-mesh for the optics, 286 bands, k·p interpolation between the k-points): 5.8 min on 4 vCPUs (Intel Xeon)."]}}